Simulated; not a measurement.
{"formula": "InAlAs2", "space_group": "P-4m2", "property": "point defect", "of": {"defect": "Si on Al's site"}, "method": {"name": "DD-RSH-CAM supercell at one k-point, with the atoms held where r²SCAN+rVV10 left them after a search in PBEsol, and corrected for its size", "program": "VASP 6.6.1, with our DFT code for the band gap and the permittivities, and pydefect 0.10.1 for the correction", "known_error": "Seventeen donors' levels were 0.19 eV from measured ones on average, but the six deeper than 0.1 eV were 0.4 off and the worst 1.7."}, "notes": ["Charges from +1 to −1 were calculated, in a supercell of 48 atoms whose images lie 11.0 Å apart. There, at one mean-value k-point, away from Γ, VASP relaxed 13 defect structures with PBEsol, and then, with r²SCAN+rVV10, the best at each charge that the defect held. A relaxation stops, often at its first step in the second functional, once it is predicted to gain under 4 meV more in the first or 8 meV in the second, and that gain is counted. One that runs out of steps may have up to 50 meV left. The size correction (after Kumagai and Oba) uses a static permittivity of 12.1 to 12.3 by axis.", "Only the nearest neighbours are listed, so longer bonds may be left out.", "A shallow level's depth isn't the hybrid's own, since the model takes its mass and permittivity from the study in r²SCAN.", "The remaining notes are on the crystal's structure and ground state.", "The gap in r²SCAN+rVV10 is typically 20 to 30% too narrow, by our tests."], "caution": "The crystal's structure or ground state is in some doubt; see the notes after the results.", "values": {"host_band_gap_eV": 1.68, "stable_charges": [1, 0], "transition_levels": [{"charges": "+1/0", "above_valence_band_eV": 1.68, "below_conduction_band_eV": 0.0, "kind": "shallow donor"}]}, "structure": {"cell": {"a": 4.144, "c": 5.875}, "sites": [["In", "1a", 0, 0, 0], ["Al", "1c", 0.5, 0.5, 0.5], ["As", "2g", 0, 0.5, 0.2714]], "relaxed_in": "r²SCAN+rVV10", "starting_structure": "a calculated one, made by putting other elements into a structure from the Materials Project or the Crystallography Open Database and relaxing it with the learned potential PET-OMat"}, "ground_state": {"method": "r²SCAN+rVV10", "program": "our DFT code", "energy_above_hull_meV_per_atom": 12, "magnetic_order": "none"}, "notes_on_the_results": {"notes": ["VASP then ran DD-RSH-CAM on three of the defect's structures and on the perfect cell, with the atoms held. Those are the states that were stable in r²SCAN or might become so, and the hybrid hasn't tested any other charge. The valence-band top is the perfect cell's highest level, moved by r²SCAN's step from its k-point to the true top, and the gap of 1.7 eV is DD-RSH-CAM's by our DFT code. DD-RSH-CAM's share of exact exchange falls from 100% at short range to 10% at long range, which is the inverse of the crystal's electronic permittivity, and is half way between at 0.4 Å.", "As the Fermi level rises through the gap, the defect's charge goes from +1 to 0. (+1/0) is shallow: no deeper state of its electron was found, and a hydrogen-like model with a calculated band mass of 0.11 free-electron masses binds it by under 0.01 eV. No negative state was found to be stable in the gap (though the crossing (+1/−1) lies only 0.23 eV inside the conduction band).", "Counting from the valence-band top, the study from r²SCAN+rVV10's energies, in HSE06's gap of 1.5 eV, has (+1/0) shallow, under 0.01 eV from the conduction-band bottom by a hydrogen-like model.", "At a charge of +1, it has 4 As at 2.40 Å, where Al had 4 As at 2.47 Å.", "The remaining notes are on the crystal's structure and ground state.", "Another structure of this formula, one from Alexandria in space group I-42d, lies 12 meV per atom below the crystal."]}, "run_times": {"this_property": ["Our DFT code, r²SCAN DFPT permittivity and Born charges with their ground state (4 atoms, 216 k-points, 1,000-point k-mesh for the density and further k-points of its own for the field's response): 91 s on 4 vCPUs (AMD EPYC).", "Our DFT code, RPA@r²SCAN dielectric matrix at one q-point with its ground state (4 atoms, 4 k-points, 906 empty bands, 150 eV screening cutoff): 3 s on 16 vCPUs (AMD EPYC).", "Our DFT code, DD-RSH-CAM single point (4 atoms, 245 k-points): 14 s on 16 vCPUs (AMD EPYC).", "Our DFT code, DD-RSH-CAM's screened stand-in single point with band energies (4 atoms, 245 k-points, bands at 4 k-points): 40 s on 16 vCPUs (AMD EPYC).", "Our DFT code, r²SCAN single point, 2 runs (4 atoms): 4 s (96 k-points) and 5 s (392 k-points) on 4 vCPUs (AMD EPYC).", "Our DFT code, r²SCAN single point with band energies, 3 runs (4 atoms): from 3 s (96 k-points, bands at 14 k-points) to 5 s (96 k-points, bands at 78 k-points) on 4 vCPUs (AMD EPYC), summing to 12 s.", "Our DFT code, HSE06 single point with band energies (4 atoms, 245 k-points, bands at 4 k-points): 38 s on 16 vCPUs (AMD EPYC).", "Our DFT code, r²SCAN DFPT Γ-point phonons, permittivity and Born charges with their ground state (4 atoms, 216 k-points, 1,000-point k-mesh for the density and further k-points of its own for the field's response): 79 s on 4 vCPUs (Intel Xeon 6975P-C).", "pydefect, finite-size charge corrections, 14 runs: 2 to 3 s each on 4 vCPUs (AMD EPYC), summing to 35 s.", "Its runs, timed or not, include those on the perfect crystal, and the semilocal search for the defect's structures."]}}